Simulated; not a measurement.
{"formula": "Li4Be3(AsO4)3Cl", "space_group": "P-43n", "property": "orbital make-up of the electronic states", "method": {"name": "r²SCAN, with Löwdin's projections of the states", "program": "our DFT code", "known_error": "In our tests on 61 crystals, our DFT code and VASP agreed within 0.05 eV on a centre and 1 point on a share nine times in ten, but another choice of orbitals often changes a share by 10 to 60% of itself, and typically moves a centre by 0.1 eV, or by 0.3 for an early metal's d and 0.7 for a metal's p."}, "notes": ["Our DFT code projects the states on free atoms' orbitals, made orthogonal by Löwdin's method, and our own script averages over energy, so counts and shares are approximate.", "A shell's centre is the mean energy of the middle 80% of its filled states, over all its element's atoms, and its marks are the means around their 10% and 90% points. Its count includes its share of the bonds, so a formally empty shell has one too.", "What a shell has below the lowest energy that is counted, as in the 2s bands of N, O and F, is left out, so its count can be short.", "Energies are from the valence-band top, and states are counted down to −12 eV, or −17 for As 4s. A shell may have gaps between its marks, so its centre is a mean and needn't be a level. Weight in a distant band can pull a mark far out, and the centre too.", "The shares of the highest filled and the lowest empty state are means over any states that are degenerate with them. Those within 0.3 eV can differ, since a flatter band nearby can outweigh that state.", "The remaining notes are on the crystal's structure and ground state.", "The gap in r²SCAN is typically 20 to 30% too narrow, by our tests."], "caution": "Some of these results are doubtful; see the notes after them.", "structure": {"cell": {"a": 8.226}, "sites": [["Li", "8e", 0.171, 0.171, 0.171], ["Be", "6c", 0.25, 0.5, 0], ["As", "6d", 0.25, 0, 0.5], ["O", "24i", 0.0948, 0.3588, 0.6356], ["Cl", "2a", 0, 0, 0]], "relaxed_in": "r²SCAN", "starting_structure": "a measured one from the Crystallography Open Database"}, "values": {"filled_shells": {"As 4s": {"electrons_per_atom": 0.6, "centre_eV": -8.05, "lower_mark_eV": -8.3, "upper_mark_eV": -7.3}, "As 4p": {"electrons_per_atom": 1.2, "centre_eV": -4.38, "lower_mark_eV": -5.2, "upper_mark_eV": -2.3}, "O 2p": {"electrons_per_atom": 5.0, "centre_eV": -2.01, "lower_mark_eV": -5.4, "upper_mark_eV": -0.3}, "Cl 3p": {"electrons_per_atom": 5.7, "centre_eV": -0.17, "lower_mark_eV": -0.8, "upper_mark_eV": 0.0}}, "shares_within_0.3_eV_of_the_valence_band_top_percent": {"O 2p": 59, "Cl 3p": 39, "the rest": 2}, "shares_within_0.3_eV_of_the_conduction_band_bottom_percent": {"O 2p": 19, "As 4s": 18, "the rest": 62}, "shares_of_the_highest_filled_state_percent": {"Cl 3p": 63, "O 2p": 35, "the rest": 2}, "shares_of_the_lowest_empty_state_percent": {"As 4s": 17, "O 2p": 17, "the rest": 66}}, "ground_state": {"method": "r²SCAN", "program": "our DFT code", "energy_above_hull_meV_per_atom": 0, "magnetic_order": "none"}, "notes_on_the_results": {"notes": ["The rest of the states lies in shells that aren't named, such as most elements' outer s, or in no orbital, as between the atoms. At the conduction-band bottom it is so large that the named shells are a poor description. Most metals' empty p shells aren't projected on, so their neighbours' counts and shares take in part of that weight."]}, "run_times": {"this_property": ["Our DFT code, r²SCAN single point with density of states (46 atoms, 3×3×3 k-mesh, 7×7×7 k-mesh for the density of states): 53 s on 16 vCPUs (AMD EPYC)."]}}